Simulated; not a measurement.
{"formula": "Ca3Pm2UAs6", "space_group": "C2/m", "property": "effective masses", "method": {"name": "r²SCAN+rVV10 without spin–orbit coupling or phonons, as the bare bands' conductivity masses, averaged over each edge's carriers at 300 K", "program": "Our DFT code and BoltzTraP2 26.3.1"}, "notes": ["A carrier's mass is the harmonic mean over directions.", "The distance to the next band is the least at one k-point, among the states within 0.1 eV of the edge.", "Real 4f levels, which are left out, can lie within the gap, and then take the place of a band edge.", "In reality an actinide's 5f bands are much changed by spin–orbit coupling and by correlation, which are left out, so the figures for any edge that is made of them are only a rough guide.", "Coordinates of k are in the reciprocal axes of the conventional cell.", "The remaining notes are on the crystal's structure and ground state.", "Pm is calculated as trivalent, with its 4f electrons held in the core, so their moment and levels are left out. Its PAW file is pslibrary's, regenerated with an added f projector that was set by agreement with VASP.", "With spin–orbit coupling a gap in r²SCAN+rVV10 is usually too narrow, so it needn't be nearer the real one than the gap without.", "The ground state's values with spin–orbit coupling are our DFT code's without it, plus the changes that VASP finds in r²SCAN, since our DFT code can't add it with our PAW files that hold 4f electrons in the core."], "caution": "Some of these results are doubtful; see the notes after them.", "values": {"electron_mass_mₑ": 12, "electron_masses_by_direction_mₑ": {"along b": 9.8, "at 6° from a": 12, "at 6° from the normal to the ab plane": 15}, "electron_density_of_states_mass_mₑ": 11, "effective_density_of_conduction_states_at_300_K_per_cm3": 9e+20, "conduction_bottom_at": "near k = (0.64, 0, −0.35)", "distance_to_the_next_conduction_band_eV": 0.14, "hole_mass_mₑ": 0.96, "hole_masses_by_direction_mₑ": {"at 13° from the normal to the bc plane": 0.59, "along b": 1.2, "at 13° from c": 1.6}, "hole_density_of_states_mass_mₑ": 2.1, "effective_density_of_valence_states_at_300_K_per_cm3": 7.7e+19, "valence_top_at": "zone-boundary point k = (0, 1, 0.5)", "distance_to_the_next_valence_band_eV": 0.19}, "structure": {"cell": {"a": 7.254, "b": 12.553, "c": 7.236, "beta": 109.58}, "sites": [["Ca", "2a", 0, 0, 0], ["Ca", "4g", 0, 0.329, 0], ["Pm", "4h", 0, 0.166, 0.5], ["U", "2d", 0, 0.5, 0.5], ["As", "4i", 0.2662, 0, 0.7336], ["As", "8j", 0.2354, 0.3428, 0.7357]], "relaxed_in": "r²SCAN+rVV10", "starting_structure": "a calculated one from the Alexandria database"}, "ground_state": {"method": "r²SCAN+rVV10", "program": "our DFT code", "energy_above_hull_meV_per_atom": 40, "magnetic_order_without_4f_moments": "none"}, "notes_on_the_results": {"notes": ["The conduction band comes within 0.02 eV of its bottom at the zone-boundary point k = (0, 1, 0.5) too.", "The gap of these bands, 0.60 eV, is well under HSE06's with spin–orbit coupling, 1.02, so their edges may be other states than the real ones, or have other shapes.", "The remaining notes are on the crystal's structure and ground state.", "The ground state's band edges weren't searched for again with spin–orbit coupling, so its gap with that may be too wide.", "At its size, the gap in r²SCAN+rVV10 is typically 20 to 40% too narrow, by our tests, and can be under half the real one."], "on_the_method": {"known_error": "We have no test on bands as narrow as its electrons', whose masses depend strongly on the functional, and whose real carriers often hop as small polarons."}}, "run_times": {"this_property": ["Our DFT code, r²SCAN+rVV10 single point with band energies, 5 runs (12 atoms, 80 k-points): from 14 s (bands at 63 k-points) to 94 s (bands at 285 k-points) on 16 vCPUs, summing to 4.1 min.", "Our DFT code, r²SCAN+rVV10 single point with band energies (12 atoms, 80 k-points, bands at 1 k-point): 32 s on 4 vCPUs (Intel Xeon).", "BoltzTraP2, band interpolation and Boltzmann transport (12 atoms, 10 bands, 575 irreducible k-points): 8 s on 4 vCPUs (AMD EPYC).", "Together these used 69 vCPU-minutes."]}}